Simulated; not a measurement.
{"material": "amorphous Ni₄₆Fe₃₈B₁₆", "nominal_atomic_percent": {"B": 16.0, "Fe": 38.0, "Ni": 46.0}, "how_its_cells_were_made": "The learned potential PET-OMat-S 1.0 cooled 4 melts of about 100 atoms (starting temperature 2700 to 2900 K) at 73 to 79 K/ps, with its pressure corrected to DFT's, to 45% of their starting temperature, and then to 300 K in a few ps. VASP, in r²SCAN at one k-point, with collinear spin from a ferromagnetic start, then relaxed each glass's atoms and volume at 0 K. So fast a quench leaves more disorder than a real glass has, and the composition may really crystallise or unmix.", "cell": "Number 2 of 4. One cell's values scatter about the glass's.", "atoms_in_the_cell": {"B": 16, "Fe": 38, "Ni": 46}, "structure": {"method": "A learned potential's quench, relaxed in r²SCAN by VASP.", "cubic_cell_side_angstrom": 10.135, "positions_angstrom": {"B": [[9.69, 5.35, 10.11], [8.27, 4.52, 3.21], [8.54, 0.2, 1.55], [8.23, 2.68, 9.54], [6.11, 9.95, 6.29], [0.31, 7.91, 2.45], [4.38, 1.82, 8.71], [7.79, 6.1, 2.43], [3.51, 9.45, 4.44], [10.03, 6.34, 6.61], [5.22, 4.33, 3.95], [1.71, 0.63, 1.63], [2.62, 2.73, 3.8], [9.85, 9.24, 5.41], [1.72, 4.0, 7.5], [3.86, 7.19, 1.4]], "Fe": [[5.29, 9.84, 8.44], [1.2, 3.3, 5.25], [1.77, 9.23, 3.35], [7.51, 3.73, 7.63], [0.12, 3.21, 9.36], [8.25, 7.49, 4.07], [8.87, 6.19, 8.42], [6.23, 4.7, 1.94], [3.28, 4.98, 0.98], [6.83, 7.83, 9.27], [6.17, 7.36, 1.99], [4.86, 6.3, 5.98], [7.79, 5.88, 6.24], [9.83, 4.26, 7.02], [2.69, 1.08, 5.3], [1.04, 2.03, 7.33], [1.22, 0.75, 9.52], [2.45, 8.88, 0.97], [0.8, 7.89, 8.21], [5.92, 3.98, 5.9], [8.72, 3.93, 1.18], [4.4, 6.05, 3.06], [4.82, 3.03, 0.42], [6.8, 5.58, 4.18], [5.19, 5.99, 0.08], [7.64, 9.98, 7.78], [5.8, 7.92, 4.49], [6.31, 5.75, 8.07], [3.35, 3.08, 6.67], [1.12, 5.55, 8.69], [9.78, 1.21, 5.42], [3.51, 5.22, 7.92], [5.35, 0.87, 1.74], [2.07, 2.68, 1.43], [6.96, 9.6, 2.87], [8.45, 3.44, 5.2], [4.17, 9.1, 6.4], [8.45, 1.51, 3.4]], "Ni": [[4.77, 8.67, 0.33], [2.99, 0.84, 7.68], [1.02, 4.74, 1.03], [6.83, 4.06, 9.84], [4.56, 2.43, 4.62], [7.83, 6.1, 0.43], [8.82, 1.95, 7.58], [8.93, 0.82, 9.66], [4.12, 3.4, 2.57], [6.98, 9.76, 0.36], [1.02, 1.43, 3.46], [1.66, 9.24, 6.02], [1.91, 4.64, 3.28], [9.01, 8.58, 9.34], [8.49, 8.09, 1.65], [3.53, 0.84, 0.12], [0.54, 7.52, 4.64], [5.12, 3.61, 8.25], [7.13, 1.66, 5.7], [2.73, 7.3, 7.06], [6.5, 1.71, 9.07], [3.54, 4.62, 4.94], [2.85, 9.03, 8.76], [9.77, 6.01, 2.49], [2.7, 3.07, 9.16], [9.97, 3.49, 3.15], [0.19, 9.54, 1.14], [5.15, 1.52, 6.84], [6.5, 8.02, 6.82], [2.83, 6.88, 9.76], [4.66, 7.42, 8.3], [2.08, 6.88, 2.38], [4.25, 8.75, 2.72], [3.32, 0.96, 2.87], [8.98, 8.0, 6.66], [9.95, 1.81, 1.41], [7.39, 1.93, 1.23], [7.8, 9.58, 5.23], [9.69, 5.35, 4.75], [10.08, 10.02, 7.56], [9.51, 9.52, 3.44], [3.09, 7.45, 4.67], [5.32, 0.24, 4.48], [0.41, 7.15, 0.43], [6.67, 2.99, 3.48], [1.62, 5.56, 6.06]]}}, "density": {"method": "The volume that VASP's r²SCAN gave after the learned potential's quench.", "known_error": "Against 31 measured amorphous metals it was 3% high on average, and its root-mean-square error in a change was 9%.", "g_per_cm3": 7.97}}